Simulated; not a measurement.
{"formula": "ZrTa2P", "space_group": "Cmcm", "property": "optical response and colour of a metal", "method": {"name": "r²SCAN", "program": "dft", "known_error": "In our tests on 21 metals, its reflectance near 633 nm missed the measured one by 4 percentage points in the median, but by 19 to 28 in copper, TiN and AuAl₂, and in an earlier test by 38 in VN."}, "notes": ["The spectrum is that of independent particles, without local fields or spin–orbit coupling. The free electrons' damping isn't calculated, but taken as 0.1 eV. The transitions between bands are smeared by 0.1 eV, and their lifetimes, which would smooth peaks and dips, are left out.", "A reflectance is a flat surface's at normal incidence, and the colour is that of its mirror reflection in daylight. They and ε are means over polarisations. The film is free-standing and has that mean ε, and the sunlight is AM1.5G. The sphere is far smaller than the wavelength, and a value for a range is a mean over photon energy.", "The lowest plasmon is taken as the first energy at which ε₁ rises through zero with an ε₂ under 2, or under 5 if that zero is sharp. The strongest peak of energy loss can lie far higher. Over 8 eV ε₁ often grazes zero, so the plasmon can be many eV wide, and another zero could have counted. Its energy hasn't been tested against measurement."], "values": {"unscreened_plasma_energy_of_free_electrons_eV": 3.89, "least_unscreened_plasma_energy_over_polarisations_eV": 3.69, "polarisation_of_plasmon_and_onset": "none, as they are those of the mean ε", "lowest_plasmon_eV": 20.32, "interband_onset_eV": null, "reflectance_percent": {"450 nm": 49, "550 nm": 50, "633 nm": 54, "650 nm": 54}, "permittivity_at_633_nm": {"ε1": 3.2, "ε2": 23}, "interband_ε2": {"0.5 eV": 36, "0.75 eV": 35, "1 eV": 32, "1.25 eV": 30, "1.5 eV": 28, "2 eV": 22, "3 eV": 16, "5 eV": 12}, "colour_CIELAB": {"L*": 76, "a*": 2, "b*": 2, "C*": 3}, "sunlight_absorbed_by_an_opaque_piece_percent": 45, "daylight_through_a_10_nm_film_percent": 23, "width_of_hyperbolic_range_eV": 0.0, "absorption_of_a_small_sphere_in_water_um2_per_um3": {"400 to 700 nm": 12, "700 to 1350 nm": 4.4}, "mean_interband_ε2_from_800_to_2500_nm": 32}, "structure": {"cell": {"a": 3.531, "b": 9.943, "c": 7.958}, "sites": [["Zr", "4c", 0, 0.0425, 0.25], ["Ta", "8f", 0, 0.3516, 0.0536], ["P", "4c", 0, 0.7556, 0.25]], "relaxed_in": "r²SCAN", "starting_structure": "a calculated one from the Alexandria database"}, "ground_state": {"method": "r²SCAN", "program": "dft", "energy_above_hull_meV_per_atom": 33, "magnetic_order": "none"}, "notes_on_the_results": {"notes": ["The free electrons' plasma energy is 3.89 eV (3.9 along a, 3.7 along b and 4.1 along c). The mean ε₁ first rises through zero at 0.64 eV, but with an ε₂ of 42 that is too damped to count as a plasmon. The lowest zero that is sharp, or has little loss, is the plasmon at 20.32 eV.", "Up to 8 eV, the mean ε₂ of the transitions between bands has a local peak of 37 at 0.6 eV. It is already over 1 at 0.3 eV, the lowest energy that is looked at, so no onset is given. A clear window, in which it stays under 1 just above the plasmon, is looked for only where the plasmon lies under 5 eV.", "At 633 nm, depending on the polarisation, it reflects 54% along a, 55% along b and 52% along c, a contrast of 3 points.", "The absorption of a small sphere of it in water has no strong, clear peak between 0.5 and 5 eV, but rises to 43 μm² per μm³ by 5 eV. The sphere's plasmon needs ε₁ near −3.5 and a small ε₂.", "From 4.18 eV to 5.13 eV, ε₁ is negative for one polarisation and positive for another, and that is the widest of several such stretches. But to count as hyperbolic it has to be larger in size than ε₂ in both, and no such range is 0.05 eV wide. Within that stretch it comes nearest at 4.81 eV, where ε is −1.7 + 13i along a, 0.03 + 12i along b and 1.5 + 12i along c."]}, "run_times": {"this_property": ["r²SCAN single point with independent-particle optics (8 atoms, 432 k-points, 216-point k-mesh for the optics, 116 bands, k·p interpolation between the k-points): 80 s on 4 vCPUs (AMD EPYC)."]}}